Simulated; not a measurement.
{"property": "formation energy of a vacancy, by several methods", "host": "InGaZnO4", "host_structure": "ordered crystalline", "defect": "neutral vacancy of O, on that one of its 4 unlike sites whose bonds in r²SCAN's perfect crystal are about Ga 1.87, Zn 1.98, Zn 1.98, Ga 2.15 Å", "charge": 0, "unpaired_electrons": 0, "definition": "The energy to take one atom of O out of the crystal and into half a free O₂ molecule in its triplet, which each method calculates in a box of 11 Å at Γ, with no empirical correction. The vacancy was relaxed from one slightly shaken start, and no other form or spin was sought. The neutral state needn't be the stable one.", "in_every_method": "The structures are r²SCAN's, in fixed supercells on the host's r²SCAN lattice, and the other methods' values are at those. A method shares the doubts of those that it builds on. There is no zero-point, thermal or spin–orbit term, and the two functionals have no added dispersion term. The values are for supercells with no spin polarisation, and a state with opposite moments on two parts of the defect can be lower.", "check_against_measurements": "The measured energies are few and unsure, and were converted to these references. Those of O vacancies are in MgO, SrO, BaO, Cu₂O and ThO₂, where ThO₂'s is of an ionised vacancy, and the methods agree far better with each other than with MgO's, BaO's and ThO₂'s. Those of F centres are in CsCl, CsBr and CsI.", "methods": [{"method": "r²SCAN", "program": "dft", "how": "Plane-wave PAW DFT at 520 eV, in 252 sites. The structures were relaxed with one mean-value k-point, and the value is from single points with 2×2×2 k-points.", "known_error": "It missed 5 measured O vacancies by 0.98 eV on average (at worst 1.89 too low), and 3 F centres by 0.27.", "formation_energy_eV": 4.24}, {"method": "HSE06", "program": "dft", "how": "r²SCAN's value, plus the change from r²SCAN to HSE06 in self-consistent single points, in 84 sites at 520 eV with 2×2×2 k-points.", "known_error": "It missed 5 measured O vacancies by 1.25 eV on average (at worst 2.31 too low), and 3 F centres by 0.53.", "formation_energy_eV": 4.11}, {"method": "RPA+ on r²SCAN's orbitals", "program": "dft", "how": "r²SCAN's value, plus the change from r²SCAN to exact exchange with random-phase correlation and a local short-range correction, evaluated once on r²SCAN's orbitals. That is for the whole cell of 84 sites at 500 eV, without the cores' correlation, at the one k-point (½, ½, 0).", "known_error": "It missed 5 measured O vacancies by 0.90 eV on average (at worst 1.82 too low), and 3 F centres by 0.13.", "formation_energy_eV": 4.51, "each_run_with_its_scf": ["22.3 minutes on 32 vCPUs, with 22 GiB", "21.6 minutes on 32 vCPUs, with 23 GiB", "0.5 minutes on 32 vCPUs, with 3 GiB"]}, {"method": "RPA+ on HSE06's orbitals", "program": "dft", "how": "HSE06's value, plus the change from HSE06 to exact exchange with random-phase correlation and a local short-range correction, evaluated once on HSE06's orbitals. That is for the whole cell of 84 sites at 500 eV, without the cores' correlation, at the one k-point (½, ½, 0).", "known_error": "It missed 5 measured O vacancies by 0.86 eV on average (at worst 1.76 too low), and 3 F centres by 0.12.", "formation_energy_eV": 4.56, "each_run_with_its_scf": ["26.2 minutes on 32 vCPUs, with 33 GiB", "25.0 minutes on 32 vCPUs, with 35 GiB", "1.1 minutes on 32 vCPUs, with 3 GiB"]}, {"method": "CCSD(T) embedded in RPA+", "program": "dft", "how": "The value in RPA+ on HSE06's orbitals, plus the change when coupled cluster with singles, doubles and perturbative triples replaces it for 56 electrons on and around 2 O, 2 Ga and 2 Zn in the perfect crystal, and for the same region with its defect, in the same cell and at the same k-point. It keeps about 8 to 11 virtual natural orbitals for each occupied one, with an MP2 correction for more. The rest of the crystal stays in RPA+. The molecule is wholly in CCSD(T).", "known_error": "It missed 5 measured O vacancies by 0.84 eV on average (at worst 1.71 too low), and 3 F centres by 0.05. More virtual orbitals raised MgO's by 0.03 eV, but a Schottky pair's in NaCl by 0.27. No larger region was tried, and it could move a value by tenths of an eV.", "formation_energy_eV": 4.73, "each_run_with_its_scf_and_rpa": ["56.1 minutes on 32 vCPUs, with 34 GiB", "53.2 minutes on 32 vCPUs, with 35 GiB", "1.1 minutes on 32 vCPUs, with 3 GiB", "3.3 minutes on 32 vCPUs, with 8 GiB"]}], "warnings_in_those_runs": {"correlation_precision": "With these settings, the correlated method runs partly below double precision."}, "structures": {"about": "r²SCAN's places in the smaller cell, in Å, of the atoms near the change, in the perfect crystal and then with each defect. A star marks CCSD(T)'s region.", "unit_cell_ang": [[0.0, -3.296, 0.0], [-5.758, 0.0, 0.0], [2.003, 0.0, -8.598]], "supercell_ang": [[3.755, 0.0, 8.598], [-5.758, 9.887, 0.0], [-5.758, -9.887, 0.0]], "atoms": ["O* 0.00 0.00 0.00 → absent", "Ga* 1.85 0.00 0.31 → 1.61 0.00 0.31", "Zn* -1.02 1.65 0.38 → -0.88 1.43 0.38", "Zn* -1.02 -1.65 0.38 → -0.88 -1.43 0.38", "Ga* -0.01 0.00 -2.15 → -0.02 0.00 -2.41", "O* 1.84 0.00 -1.85 → 1.72 0.00 -1.83", "O -0.92 -1.65 -1.95 → -0.88 -1.57 -1.90", "O -0.92 1.65 -1.95 → -0.88 1.57 -1.90", "O 1.85 0.00 2.25 → 1.80 0.00 2.27", "O -1.06 -1.65 2.36 → -1.04 -1.62 2.38", "O -1.06 1.65 2.36 → -1.04 1.62 2.38", "O 2.76 -1.65 0.11 → 2.71 -1.61 0.12", "O 2.76 1.65 0.11 → 2.71 1.61 0.12", "O 0.00 -3.30 0.00 → -0.02 -3.23 0.00", "O 0.00 3.30 0.00 → -0.02 3.23 0.00"]}, "run_times": ["r²SCAN relaxation of the crystal, in the DFT code (14 atoms): 30 s on 16 vCPUs (AMD EPYC).", "r²SCAN relaxation, in the DFT code, 3 runs (2 to 251 atoms): 8 to 132 s each on 16 vCPUs (AMD EPYC).", "r²SCAN single point, in the DFT code, 5 runs (2 to 252 atoms): 11 to 232 s each on 16 vCPUs (AMD EPYC).", "HSE06 single point, in the DFT code, 3 runs (2 to 84 atoms): 15 to 88 s each on 16 vCPUs (AMD EPYC).", "RPA+ single point on r²SCAN's orbitals, in the DFT code, 2 runs (83 to 84 atoms): 1,300 to 1,338 s each on 32 vCPUs (AMD EPYC).", "RPA+ single point, in the DFT code, 2 runs (2 atoms): 34 to 67 s each on 32 vCPUs (Intel Xeon).", "RPA+ single point on HSE06's orbitals, in the DFT code, 2 runs (83 to 84 atoms): 1,500 to 1,577 s each on 32 vCPUs (AMD EPYC).", "CCSD(T) within RPA+ single point on HSE06's orbitals, in the DFT code, 2 runs (83 to 84 atoms): 3,195 to 3,368 s each on 32 vCPUs (AMD EPYC).", "CCSD(T) within RPA+ single point, in the DFT code (2 atoms): 201 s on 32 vCPUs (Intel Xeon)."]}